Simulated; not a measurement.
{"formula": "SrCaSe2", "space_group": "R-3m", "property": "band gap", "method": {"name": "HSE06, without phonons or spin–orbit coupling, but for the values that name the coupling", "program": "dft", "known_error": "In our tests on 150 semiconductors to which it gave 1 to 4 eV, HSE06 missed the measured gap by 0.3 eV on average, and was up to about 1 eV too narrow in ionic ones."}, "notes": ["The change that spin–orbit coupling makes to the gap is from HSE06 made self-consistent with it.", "In our tests on 16 gaps under 4 eV, HSE06 with the coupling was 0.2 eV narrower than measured on average, and it can be 1 eV narrower in an ionic crystal.", "Coordinates of k are in the reciprocal axes of the conventional cell."], "values": {"band_gap_eV": 2.99, "gap_type": "indirect", "valence_top_at": "Γ", "conduction_bottom_at": "zone-boundary point k = (0, 0.5, 1)", "least_direct_gap_eV": 3.82, "least_direct_gap_at": "zone-boundary point k = (0, 0.5, 1)", "band_gap_with_spin_orbit_eV": 2.85, "least_direct_gap_with_spin_orbit_eV": 3.7}, "structure": {"cell": {"a": 4.295, "c": 21.062}, "sites": [["Sr", "3a", 0, 0, 0], ["Ca", "3b", 0, 0, 0.5], ["Se", "6c", 0, 0, 0.2456]], "relaxed_in": "r²SCAN+rVV10", "starting_structure": "a calculated one from the Alexandria database"}, "ground_state": {"method": "r²SCAN+rVV10", "program": "dft", "energy_above_hull_meV_per_atom": 10, "band_gap_eV": 2.5, "magnetic_order": "none"}, "run_times": {"this_property": ["HSE06 single point (4 atoms, 108 k-points): 9 s on 16 vCPUs (AMD EPYC).", "r²SCAN+SOC single point with band energies (4 atoms, 64 k-points, with a search for the band edges over many further k-points): 7 s on 16 vCPUs (AMD EPYC).", "HSE06+SOC single point (4 atoms, 108 k-points): 43 s on 16 vCPUs (AMD EPYC).", "r²SCAN single point, 2 runs (4 atoms): 4 s (108 k-points) and 7 s (392 k-points) on 4 vCPUs (AMD EPYC).", "r²SCAN single point with band energies, 2 runs (4 atoms, 108 k-points): 7 s (bands at 8 k-points) and 9 s (bands at 68 k-points) on 4 vCPUs (AMD EPYC).", "Together these used 18 vCPU-minutes."]}}